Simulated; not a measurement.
{"formula": "VFeNiGa", "space_group": "F-43m", "property": "orbital make-up of the electronic states", "method": {"name": "r²SCAN, with Löwdin's projections of the states", "program": "our DFT code", "known_error": "In our tests on 61 crystals, our DFT code and VASP agreed within 0.05 eV on a centre and 1 point on a share nine times in ten, but another choice of orbitals often changes a share by 10 to 60% of itself, and typically moves a centre by 0.1 eV, or by 0.3 for an early metal's d and 0.7 for a metal's p."}, "notes": ["Our DFT code projects the states on free atoms' orbitals, made orthogonal by Löwdin's method, and our own script averages over energy, so counts and shares are approximate.", "A shell's centre is the mean energy of the middle 80% of its filled states, over all its element's atoms, and its marks are the means around their 10% and 90% points. Its count includes its share of the bonds, so a formally empty shell has one too.", "Energies are from the Fermi level, and states are counted down to −12 eV, or −17 for V 3d, Ga 4s and Ga 4p. A shell may have gaps between its marks, so its centre is a mean and needn't be a level. Weight in a distant band can pull a mark far out, and the centre too.", "Densities of states are of both spins, and are converged to about 5%, except beside narrow peaks and in dips. Those at the Fermi level are averaged over about 0.1 eV, so beside a steep edge they take in its tail.", "The rest of the states lies in shells that aren't named, such as most elements' outer s, or in no orbital, as between the atoms. Most metals' empty p shells aren't projected on, so their neighbours' counts and shares take in part of that weight.", "The remaining notes are on the crystal's structure and ground state.", "r²SCAN puts the magnetic metals Cr, Fe and Co too low in energy beside many of their compounds, so one that has been made can seem unstable, most of all where that element is among its competing phases.", "r²SCAN can give a metal moments that are too large, or that the real one lacks, and can choose the wrong order."], "caution": "The crystal's structure or ground state is in some doubt; see the notes after the results.", "values": {"filled_shells": {"V 3d": {"electrons_per_atom": 3.9, "centre_eV": -2.31, "lower_mark_eV": -4.7, "upper_mark_eV": -0.5}, "Fe 3d": {"electrons_per_atom": 6.9, "centre_eV": -2.29, "lower_mark_eV": -4.2, "upper_mark_eV": -0.8}, "Ni 3d": {"electrons_per_atom": 8.8, "centre_eV": -2.52, "lower_mark_eV": -3.9, "upper_mark_eV": -1.0}, "Ga 4s": {"electrons_per_atom": 1.2, "centre_eV": -7.95, "lower_mark_eV": -9.6, "upper_mark_eV": -4.1}, "Ga 4p": {"electrons_per_atom": 2.8, "centre_eV": -3.86, "lower_mark_eV": -6.3, "upper_mark_eV": -1.3}}, "states_at_the_fermi_level_per_eV_per_atom": 0.64, "mean_states_per_eV_per_atom_in_ranges_from_the_fermi_level": {"−1.5 to 0 eV": 0.88, "−0.3 to 0 eV": 0.67, "0 to 0.3 eV": 0.56, "0 to 1.5 eV": 0.91}, "shares_at_the_fermi_level_percent": {"V 3d": 42, "Ni 3d": 32, "Fe 3d": 14, "Ga 4p": 7, "the rest": 5}, "states_at_the_fermi_level_per_eV_per_atom_of_its_element": {"V 3d": 1.08, "Fe 3d": 0.35, "Ni 3d": 0.82, "Ga 4s": 0.011, "Ga 4p": 0.17}}, "structure": {"cell": {"a": 5.771}, "sites": [["V", "4a", 0, 0, 0], ["Fe", "4c", 0.25, 0.25, 0.25], ["Ni", "4d", 0.75, 0.75, 0.75], ["Ga", "4b", 0.5, 0.5, 0.5]], "relaxed_in": "r²SCAN", "starting_structure": "a calculated one from the Open Quantum Materials Database"}, "ground_state": {"method": "r²SCAN", "program": "our DFT code", "energy_above_hull_meV_per_atom": 38, "magnetic_order": "antiferromagnetic"}, "notes_on_the_results": {"notes": ["Within 1.5 eV of the Fermi level the density of states, per eV and atom and averaged over about 0.1 eV, is highest (1.37) at −1.15 eV. Within 1.5 eV of the Fermi level it is lowest (0.48) at −0.40 eV.", "The remaining notes are on the crystal's structure and ground state.", "In its magnetic order, a distortion strains the crystal by up to 0.9%, which is averaged out in the structure that is given."]}, "run_times": {"this_property": ["Our DFT code, r²SCAN single point with density of states (8 atoms, 486 k-points, 2,816-point k-mesh for the density of states, spin-polarised): 99 s on 16 vCPUs (Intel Xeon)."]}}